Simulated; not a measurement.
{"formula": "TlAgThCl6", "space_group": "P-31c", "property": "refractive index and optical absorption", "method": {"name": "r²SCAN+rVV10 by independent particles, moved to HSE06's gap, without excitons, local fields, phonons or spin–orbit coupling", "program": "dft", "known_error": "In our tests on 54 crystals with direct gaps over 1.2 eV, it missed the refractive index measured below the gap by 3% on average, while Abbe numbers were about a quarter too high, and absorption near the edge was often only half the measured."}, "notes": ["If p, d or f levels of Tl form a band edge, spin–orbit coupling mixes them, which can brighten a weak or forbidden transition, though not one that parity forbids.", "The onsets share the error of HSE06's gap. In our tests on ten halides of Tl or Pb, HSE06 without spin–orbit coupling missed the measured gap by 0.3 eV on average, either way.", "In our tests on five halides of Tl or Pb, HSE06's gap with the coupling was 0.4 to 1.0 eV narrower than the measured one.", "Coordinates of k are in the reciprocal axes of the conventional cell.", "The remaining notes are on the crystal's structure and ground state.", "r²SCAN+rVV10 puts Cu's and Ag's filled d levels too high, so such a compound's gap is typically 1 to 2 eV too narrow, and can close.", "With spin–orbit coupling a gap in r²SCAN+rVV10 is usually too narrow, so it needn't be nearer the real one than the gap without."], "caution": "Some of these results are doubtful; see the notes after them.", "structure": {"cell": {"a": 6.956, "c": 13.675}, "sites": [["Tl", "2b", 0, 0, 0], ["Ag", "2c", "1/3", "2/3", 0.25], ["Th", "2d", "2/3", "1/3", 0.25], ["Cl", "12i", 0.0053, 0.368, 0.6346]], "relaxed_in": "r²SCAN+rVV10", "starting_structure": "a calculated one from the Alexandria database"}, "values": {"refractive_index_at_long_wavelengths": 1.79, "electronic_permittivity": 3.22, "refractive_index_at_589_nm": 1.83, "refractive_index_at_589_nm_by_polarisation": {"across c": 1.83, "along c": 1.82}, "birefringence_at_long_wavelengths": 0.004, "birefringence_at_589_nm": 0.004, "abbe_number": 33, "onset_of_direct_absorption_at_1_per_μm_eV": 5.1, "onset_above_band_gap_eV": 0.31, "onset_of_direct_absorption_at_10_per_μm_eV": 5.34, "direct_absorption_at_589_nm_per_μm": 0, "efficiency_of_an_ideal_solar_cell_0.5_μm_thick_by_direct_absorption_percent": 0.0}, "ground_state": {"method": "r²SCAN+rVV10", "program": "dft", "energy_above_hull_meV_per_atom": 72, "magnetic_order": "none"}, "notes_on_the_results": {"notes": ["Every transition is moved up by 1.28 eV, which makes the least direct gap 4.99 eV, as in HSE06. The band gap in HSE06 is 4.79 eV, and without phonons nothing is absorbed between the two.", "The transition across r²SCAN+rVV10's least direct gap, at a point near k = (0.33, 0.33, 0.44), is weak: its Kane energy 2|p|²/m is 0.05 eV, as a mean over polarisations (0.08 across c and 0.00 along c). That is summed over the 2 transitions within about 0.03 eV of the lowest. The first transition at that point whose mean Kane energy is 1 eV or more lies 1.85 eV higher.", "The polarisations' onsets lie close together: their spread, from where one reaches 1 per μm to where all do, is 0.08 eV.", "Up to 12 eV, the mean ε₂, smoothed by 0.1 eV, has peaks of 1.5 at 5.6 eV, 5.4 at 7.7 eV, 4.2 at 8.8 eV and 3.8 at 11.1 eV.", "Spin–orbit coupling, which is left out, narrows the least direct gap by 0.41 eV, and may move the onsets by as much."]}, "run_times": {"this_property": ["HSE06 single point with band energies (18 atoms, 12 k-points, bands at 3 k-points): 16 s on 16 vCPUs (AMD EPYC).", "r²SCAN+rVV10 single point with independent-particle optics (18 atoms, 32 k-points, 210 bands, k·p interpolation between the k-points): 3.5 min on 4 vCPUs (AMD EPYC).", "r²SCAN+rVV10 single point with independent-particle optics (18 atoms, 32 k-points, 1 k-point for the optics, 72 empty bands): 54 s on 4 vCPUs (AMD EPYC).", "Together these used 22 vCPU-minutes."]}}